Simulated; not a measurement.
{"formula": "Sc4HfRu", "space_group": "P4/mmm", "property": "plasma frequency and Fermi velocity", "method": {"name": "r²SCAN", "program": "The DFT code and BoltzTraP2 26.3.1", "known_error": "In our tests on 28 metals, its plasma frequencies missed the measured ones by 13% in the median and were mostly too high, most of all in the magnets Fe and FeSn, at 1.7 and 2.6 times the measured."}, "notes": ["BoltzTraP2 interpolated the bands from 363 irreducible k-points. The sums over the Fermi surface are at 300 K, without spin–orbit coupling. The plasma frequency is Drude's, unscreened. All electrons are taken to have one mean free path λ, which isn't calculated. Correlations that make electrons heavier are left out."], "structure": {"cell": {"a": 3.233, "c": 12.585}, "sites": [["Sc", "2g", 0, 0, 0.3796], ["Sc", "2h", 0.5, 0.5, 0.1719], ["Hf", "1a", 0, 0, 0], ["Ru", "1d", 0.5, 0.5, 0.5]], "relaxed_in": "r²SCAN", "starting_structure": "a calculated one from the Alexandria database"}, "values": {"plasma_frequency_eV": 2.69, "rms_fermi_velocity_1e5_m_per_s": 2.59, "resistivity_times_mean_free_path_1e-16_ohm_m2": 19.1, "lowest_plasma_frequency_eV": 1.77, "highest_plasma_frequency_eV": 3.04, "resistivity_times_mean_free_path_along_best_axis_1e-16_ohm_m2": 15.2, "resistivity_times_mean_free_path_along_worst_axis_1e-16_ohm_m2": 38.6}, "ground_state": {"method": "r²SCAN", "program": "dft", "energy_above_hull_meV_per_atom": 79, "magnetic_order": "none"}, "notes_on_the_results": {"notes": ["The plasma frequency is 3.04 eV in the ab plane and 1.77 along c, with a root mean square of 2.69. On their own k-mesh, these sums have 0.90 states per eV and atom at the Fermi level.", "The resistivity times λ is 15.2 × 10⁻¹⁶ Ω m² in the ab plane and 38.6 along c, with a harmonic mean of 19.1."]}, "run_times": {"this_property": ["r²SCAN single point with band energies, 2 runs (6 atoms, 324 k-points): 13 s (bands at 72 k-points) and 14 s (bands at 162 k-points) on 4 vCPUs (AMD EPYC).", "r²SCAN single point with band energies, 3 runs (6 atoms, 324 k-points): from 7 s (bands at 363 k-points) to 10 s (bands at 320 k-points) on 16 vCPUs (AMD EPYC), summing to 26 s.", "BoltzTraP2, band interpolation and Boltzmann transport, 3 runs (6 atoms, 5 bands): from 4 s (72 irreducible k-points) to 5 s (363 irreducible k-points) on 4 vCPUs (AMD EPYC), summing to 13 s.", "Together these used 9.6 vCPU-minutes."]}}